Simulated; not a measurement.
{"formula": "CdMnCr4S8", "space_group": "F-43m", "property": "magnetocrystalline anisotropy and orbital moments", "method": {"name": "r²SCAN with spin–orbit coupling, by second variation with a local stand-in for r²SCAN's exchange–correlation kernel in the spins' response", "program": "dft", "known_error": "We haven't tested its orbital moments against measurements."}, "notes": ["The crystal and its order are cubic, so to second order in the coupling no direction is favoured. The fourth-order constant that is left isn't calculated.", "Orbital moments are means over a site's atoms, within atomic spheres, in second variation, and positive where parallel to the atom's spin.", "The finest k-mesh has 64 points, with 148 empty bands and a smearing of 0.05 eV.", "An element's sites are numbered as they come in the structure.", "The remaining notes are on the crystal's structure and ground state.", "r²SCAN can choose the wrong magnetic order, or give one to a crystal that really has none."], "caution": "The crystal's structure or ground state is in some doubt; see the notes after the results.", "structure": {"cell": {"a": 10.188}, "sites": [["Cd", "4a", 0, 0, 0], ["Mn", "4c", 0.25, 0.25, 0.25], ["Cr", "16e", 0.6245, 0.6245, 0.6245], ["S", "16e", 0.3863, 0.3863, 0.3863], ["S", "16e", 0.8597, 0.8597, 0.8597]], "relaxed_in": "r²SCAN", "starting_structure": "a calculated one from the Materials Project"}, "values": {"anisotropy_constant_MJ_per_m3": null, "spin_magnetisation_T": 0.31, "orbital_moments_μB": {"spins along a": {"Mn": 0.003, "Cr": -0.019}}}, "ground_state": {"method": "r²SCAN", "program": "dft", "energy_above_hull_meV_per_atom": 3, "magnetic_order": "ferrimagnetic"}, "notes_on_the_results": {"notes": ["In the calculated order, spins are parallel out to 3.62 Å, and opposed in all of the Cr–Mn pairs at 4.22 Å. The real crystal's pattern can be another.", "Spin–orbit coupling is added to the collinear state by second variation. In r²SCAN the spin moments within atomic spheres are Mn −4.14, Cr 2.74, S1 −0.07, S2 −0.08 μB. Without spin–orbit coupling, and on a rough k-mesh, the gap is about 1.2 eV.", "The remaining notes are on the crystal's structure and ground state.", "Without a U, the gap in r²SCAN of a compound with moments on an open d shell can be several times too narrow."]}, "run_times": {"this_property": ["r²SCAN single point with force-theorem magnetic anisotropy (14 atoms, 4×4×4 k-mesh, spin-polarised): 99 s on 4 vCPUs (Intel Xeon)."]}}